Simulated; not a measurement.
{"series": "Al(CH3)2Cl2* → Al(CH3)2Cl* + Cl*, on the clean faces of conductors", "what_changes": "the face", "about": "These values are gathered from the members' own records, and the series may have further members that aren't given here. A pair of members is compared in the methods that have both. The methods disagree on it if two put it in opposite orders, each by more than any stated margin, and it's otherwise too close to tell if one is within that margin. Signs are counted likewise. A percentage is null where the mean size is within the margin. Agreement between methods doesn't show that they're right.", "quantities": [{"quantity": "the reaction's energy, in eV", "methods_and_checks": ["Plane-wave PAW DFT. rev-vdW-DF2 made the structures and vibrations, from starts that learned potentials proposed, and r²SCAN+rVV10, optB88-vdW and RPBE are single points on those structures. optB88-vdW is close kin to rev-vdW-DF2, so their agreement shows little, and RPBE has no dispersion, so it binds large fragments too weakly. A star marks what is adsorbed. Each fragment is alone in its cell on a clean face, where a film that grows is crowded and rough. Energies are electronic, with no zero-point energy unless they say so. Against 9 binding energies of H, O and small molecules on Ru, Rh and Ir, derived from measurements, the mean absolute error was 0.33 eV (29% of the mean size) in rev-vdW-DF2, 0.49 (43%) in r²SCAN+rVV10, 0.33 (29%) in optB88-vdW and 0.29 (25%) in RPBE. In rev-vdW-DF2, all of them were too strong. RPBE's error is mostly that of NH₃ and two alkanes, which it binds too weakly or not at all. In rev-vdW-DF2, 7 differences between them of over 0.2 eV (0.61 on average) were 25% off, and 100% had the right sign. So rev-vdW-DF2 missed our pass mark (0.2 eV and 25%, with differences under 50% off and 85% right in sign). Trends between faces are barely tested. No measured case had a halogen, a precursor or a large ligand, or was on Mo or a compound. In all 26 whole reactions that were checked against tabulated enthalpies (of metal halides, carbonyls and RuO₄), all four methods put the way from the gaseous precursor to the film too far uphill, by a mean 1.6 to 1.9 eV a molecule (47% to 57% of the mean size). Their spread doesn't show this error, and how it's shared among the steps is unknown."], "members": [{"member": "Al₃Sc(111)", "note": "Al(CH3)2Cl* is taken as it lands from the gas, with no full bond from its Al to the slab. A form with one may be much lower, and may be the one in which it lands on another face.", "rev-vdW-DF2": -0.38, "r²SCAN+rVV10": -0.42, "optB88-vdW": -0.31, "RPBE": -0.26}, {"member": "Al₃Ta(110)", "rev-vdW-DF2": -0.22, "r²SCAN+rVV10": -0.33, "optB88-vdW": -0.07, "RPBE": -0.01}, {"member": "Al₃Ti(110)", "rev-vdW-DF2": 0.13, "r²SCAN+rVV10": 0.12, "optB88-vdW": 0.26, "RPBE": 0.37}, {"member": "CoAl(110)", "note": "Al(CH3)2Cl2* is 0.56 eV higher in rev-vdW-DF2 in the lowest pose found with no bond past the usual limit. Al(CH3)2Cl2* has a pose 0.15 eV lower in rev-vdW-DF2 that counts as broken, though its Al–C distance is only 2.85 Å, so its energy depends on where a bond is taken to end.", "rev-vdW-DF2": 0.13, "r²SCAN+rVV10": 0.18, "optB88-vdW": 0.08, "RPBE": -0.02}, {"member": "D0₂₃-ZrAl₃(110)", "rev-vdW-DF2": -0.4, "r²SCAN+rVV10": -0.48, "optB88-vdW": -0.24, "RPBE": -0.15}, {"member": "IrAl(110)", "rev-vdW-DF2": -0.57, "r²SCAN+rVV10": -0.51, "optB88-vdW": -0.6, "RPBE": -0.67}, {"member": "NiAl(100)", "rev-vdW-DF2": -0.52, "r²SCAN+rVV10": -0.56, "optB88-vdW": -0.45, "RPBE": -0.31}, {"member": "NiAl(110)", "rev-vdW-DF2": -0.06, "r²SCAN+rVV10": -0.21, "optB88-vdW": 0.05, "RPBE": 0.25}, {"member": "Ni₂Al₃(10-11)", "rev-vdW-DF2": -0.33, "r²SCAN+rVV10": -0.33, "optB88-vdW": -0.27, "RPBE": -0.25}, {"member": "RhAl(110)", "rev-vdW-DF2": -0.44, "r²SCAN+rVV10": -0.53, "optB88-vdW": -0.29, "RPBE": -0.18}, {"member": "RuAl(100)", "rev-vdW-DF2": -0.12, "r²SCAN+rVV10": -0.02, "optB88-vdW": -0.19, "RPBE": -0.4}, {"member": "RuAl(110)", "note": "Al(CH3)2Cl2* is 0.29 eV higher in rev-vdW-DF2 in the lowest pose found with no bond past the usual limit.", "rev-vdW-DF2": -0.31, "r²SCAN+rVV10": -0.4, "optB88-vdW": -0.34, "RPBE": -0.41}, {"member": "γ-TiAl(110)", "rev-vdW-DF2": -0.02, "r²SCAN+rVV10": -0.11, "optB88-vdW": 0.11, "RPBE": 0.2}, {"member": "η₂-CuAl(001)", "rev-vdW-DF2": -0.19, "r²SCAN+rVV10": -0.29, "optB88-vdW": -0.13, "RPBE": -0.13}, {"member": "θ-CuAl₂(001)", "rev-vdW-DF2": 0.01, "r²SCAN+rVV10": 0.05, "optB88-vdW": 0.0, "RPBE": -0.15}, {"member": "θ-CuAl₂(101)", "rev-vdW-DF2": -0.36, "r²SCAN+rVV10": -0.53, "optB88-vdW": -0.31, "RPBE": -0.28}], "agreement": {"margin": 0.05, "all methods but RPBE": {"on_each_member's_sign": {"agree": 12, "disagree": 1, "too_close_to_tell": 3}, "on_each_pair's_order": {"agree": 85, "disagree": 8, "too_close_to_tell": 27}}, "all methods": {"on_each_member's_sign": {"agree": 10, "disagree": 2, "too_close_to_tell": 4}, "on_each_pair's_order": {"agree": 70, "disagree": 26, "too_close_to_tell": 24}}, "r²SCAN+rVV10 against rev-vdW-DF2": {"on_each_member's_sign": {"agree": 13, "disagree": 0, "too_close_to_tell": 3}, "on_each_pair's_order": {"agree": 96, "disagree": 2, "too_close_to_tell": 22}, "mean_difference": -0.045, "mean_absolute_difference_as_percent_of_the_mean_size": 29.1, "mean_absolute_difference_in_changes_between_members_as_percent_of_their_mean_size": 35.2}, "optB88-vdW against rev-vdW-DF2": {"on_each_member's_sign": {"agree": 13, "disagree": 0, "too_close_to_tell": 3}, "on_each_pair's_order": {"agree": 94, "disagree": 3, "too_close_to_tell": 23}, "mean_difference": 0.0594, "mean_absolute_difference_as_percent_of_the_mean_size": 31.7, "mean_absolute_difference_in_changes_between_members_as_percent_of_their_mean_size": 34.5}, "RPBE against rev-vdW-DF2": {"on_each_member's_sign": {"agree": 11, "disagree": 1, "too_close_to_tell": 4}, "on_each_pair's_order": {"agree": 78, "disagree": 20, "too_close_to_tell": 22}, "mean_difference": 0.0781, "mean_absolute_difference_as_percent_of_the_mean_size": 67.5, "mean_absolute_difference_in_changes_between_members_as_percent_of_their_mean_size": 80.6}}}, {"quantity": "the barrier, as the rise from the reactants to the highest of them, the top and the products, in eV", "methods_and_checks": ["Plane-wave PAW DFT. rev-vdW-DF2 made the structures and vibrations, from starts that learned potentials proposed, and r²SCAN+rVV10, optB88-vdW and RPBE are single points on those structures. optB88-vdW is close kin to rev-vdW-DF2, so their agreement shows little, and RPBE has no dispersion, so it binds large fragments too weakly. A star marks what is adsorbed. Each fragment is alone in its cell on a clean face, where a film that grows is crowded and rough. Energies are electronic, with no zero-point energy unless they say so. Against 15 barriers of small molecules on Ru, Rh, Ir and NiAl, derived from measurements (three are those of functionals that match molecular beams, one of them RPBE), the mean absolute error was 0.41 eV (46% of the mean size) in rev-vdW-DF2, 0.50 (55%) in r²SCAN+rVV10, 0.35 (39%) in optB88-vdW and 0.16 (18%) in RPBE. On average rev-vdW-DF2 put the 7 from the gas 0.56 eV (77%) too low, the 5 splittings on the surface 0.29 eV (31%) too low and the 3 recombinations 0.28 eV (22%) too high. In rev-vdW-DF2, 29 differences between them of over 0.2 eV (0.87 on average) were 58% off, and 86% had the right sign. So rev-vdW-DF2 missed our pass mark (0.2 eV and 25%, with differences under 50% off and 85% right in sign). RPBE met it. Trends between faces are barely tested. No measured case had a halogen, a precursor or a large ligand, or was on Mo or a silicide. In all 26 whole reactions that were checked against tabulated enthalpies (of metal halides, carbonyls and RuO₄), all four methods put the way from the gaseous precursor to the film too far uphill, by a mean 1.6 to 1.9 eV a molecule (47% to 57% of the mean size). Their spread doesn't show this error, and how it's shared among the steps is unknown."]}]}